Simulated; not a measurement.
{"formula": "TcC12P4H36Br2", "space_group": "I-42m", "property": "a calculation that gave no result", "of": {"calculation": "magnetocrystalline anisotropy", "settings": {"functional": "r2SCAN", "self-consistent": false}}, "method": {"name": "magnetocrystalline anisotropy, for the crystal as relaxed in r²SCAN+rVV10", "program": "dft"}, "notes": ["The remaining notes are on the crystal's structure and ground state.", "Without a U, the gap in r²SCAN+rVV10 of a compound with moments on an open d shell can be several times too narrow.", "r²SCAN+rVV10 can choose the wrong magnetic order, or give one to a crystal that really has none."], "caution": "The crystal's structure or ground state is in some doubt; see the notes after the results.", "structure": {"cell": {"a": 9.357, "c": 11.96}, "sites": [["Tc", "2a", 0, 0, 0], ["C", "8i", 0.2338, 0.2338, 0.4138], ["C", "16j", 0.1262, 0.3347, 0.1164], ["P", "8i", 0.1795, 0.1795, 0.0326], ["H", "8i", 0.1549, 0.1549, 0.441], ["H", "16j", 0.05, 0.4006, 0.0714], ["H", "16j", 0.0754, 0.2965, 0.1928], ["H", "16j", 0.1008, 0.2803, 0.6378], ["H", "16j", 0.1813, 0.3141, 0.3621], ["Br", "4e", 0, 0, 0.2187]], "relaxed_in": "r²SCAN+rVV10", "starting_structure": "a measured one from the Crystallography Open Database"}, "ground_state": {"method": "r²SCAN+rVV10", "program": "dft", "energy_above_hull_meV_per_atom": 39, "magnetic_order": "ferromagnetic", "kind_of_order_is_decided_in_this_method": false}, "notes_on_the_results": {"notes": ["The anisotropy is not settled, since the spins' response to spin–orbit coupling could not be solved in second variation. Self-consistent runs, which don't need that response, weren't made.", "The remaining notes are on the crystal's structure and ground state.", "The magnetic order is undecided, since the lowest states are too close to rank with confidence.", "A distortion to a lower symmetry strains the crystal by up to 1.2% and shifts atoms by up to 0.09 Å, which is averaged out in the structure that is given."]}, "run_times": {"this_calculation": ["r²SCAN single point with force-theorem magnetic anisotropy, stopped by an error (110 atoms, 16 k-points, spin-polarised): 4.0 min on 16 vCPUs (AMD EPYC).", "r²SCAN single point (110 atoms, 16 k-points, spin-polarised): 38 s on 16 vCPUs (AMD EPYC).", "pymatgen, Ewald sums of magnetic dipoles: 1 s on 4 vCPUs (Intel Xeon).", "Together these used 74 vCPU-minutes."]}}